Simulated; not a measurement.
{"material": "monolayer Sb₂Te₃ on Cu(100)", "family": "contacts to monolayer semiconductors", "design": {"channel": "Sb2Te3", "contact": "Cu", "face": "(100)"}, "system": "monolayer Sb₂Te₃ on Cu(100)", "channel": "Sb₂Te₃", "contact": "Cu", "contact_structure": "fcc", "contact_face": "(100)", "method": "One unstrained sheet on a slab of the contact, relaxed in r²SCAN+rVV10 by our DFT code, with 0.1 eV of Gaussian smearing, from a structure that the learned potential PET-MAD had chosen and relaxed. The free sheet's HSE06 band edges, with spin–orbit shifts from r²SCAN in VASP, are placed by the electrostatic potential at the sheet's innermost atoms. The values are the cells' weighted mean.", "check_against_measurements": {"summary": "Against published spectra of 18 monolayers on clean conductors (such as those of Bruix et al.), hole barriers were 0.20 eV off (root mean square, and 0.64 at worst), and the change from one channel to another 0.13 eV off, while three monolayer transistors' electron barriers (Xing et al. and Liu et al.) were 0.16 to 0.63 eV under the calculated ones. The change from one contact to another is much less sure: in those spectra it was 0.23 eV off, no better than predicting no change (0.20), and in devices, mostly of thicker flakes that were calculated as one sheet, it was 0.34 eV off against 0.42, a gain that rests on one laboratory's series, with only 5 of 14 large calculated changes measured at half their size or more. One more measured contact gave no result, as its relaxation didn't settle. A later comparison, with one spectrum each of MoSSe, WSSe, PtTe₂, phosphorene, arsenene and PbI₂ (such as that of Sakano et al.), was worse: their hole barriers were 0.38 eV off (0.73 for phosphorene), and a change of channel 0.41 eV, against 0.73 for predicting none. Beyond those, only the dichalcogenides of Mo and W, PtSe₂, InSe and GaSe were compared. The other properties, the metallic compounds and most of the other contacts weren't.", "properties": {"electron barrier": {"bar": "missed, with an error of 0.23 eV in a change of contact in spectra, against 0.20 for predicting no change, though it met the bar in devices and, over all the spectra, for a change of channel", "least_change_taken_as_resolved": "0.45 eV"}, "hole barrier": {"bar": "missed, with an error of 0.23 eV in a change of contact in spectra, against 0.20 for predicting no change, though it met the bar in devices and, over all the spectra, for a change of channel", "least_change_taken_as_resolved": "0.45 eV"}}, "failed": {"a barrier's change between two contacts, against spectra": "an error in a change of 0.23 eV, against a bar of 0.40 and 0.20 for predicting no change, though it beat that against devices"}}, "limits": "This is an ideal, clean and static contact to an undoped sheet, unlike a metal that is evaporated straight onto one. The free sheet's edges are moved rigidly, which leaves out the contact's screening of the gap and the mixing of their states. Barriers read from transistors can be far lower. Only pure Fe, Co and Ni have spin, and no charge density wave is looked for, though a contact's free top layer can relax into one. The sheet can shift one thin slab's work function by up to about 0.3 eV.", "caution": "Some of these results are doubtful; see the notes after them.", "definitions": "The electron barrier is the sheet's conduction edge less the Fermi level, and the hole barrier the Fermi level less its valence edge. The spacing is between the two facing planes of atoms. The work of separation parts the two without letting either relax.", "free_sheet": {"structure": "quintuple layer", "lattice_A": [4.263, 4.263], "ionisation_energy_eV": 5.16, "electron_affinity_eV": 4.426}, "values": {"electron_barrier_eV": -0.278, "hole_barrier_eV": 1.012, "work_function_of_slab_underside_eV": 4.655, "vacuum_level_change_on_adding_sheet_eV": -0.351, "rigid_work_of_separation_J_per_m2": 1.244, "spacing_between_outer_planes_A": 2.293}, "cells": [{"contact_thickness": "5 planes", "contact_strains": [0.0159, -0.0224], "area_A2": 94.44, "weight": 0.5, "values": {"electron_barrier_eV": -0.277, "hole_barrier_eV": 1.011, "work_function_of_slab_underside_eV": 4.645, "vacuum_level_change_on_adding_sheet_eV": -0.339, "rigid_work_of_separation_J_per_m2": 1.257, "spacing_between_outer_planes_A": 2.291}, "largest_force_eV_per_A": 0.016, "structure_from_learned_potential": {"cell_A": [[0.0, 7.384, 0.0], [-12.79, 0.0, 0.0], [0.0, 0.0, 30.977]], "symbols": ["Sb", "Sb", "Te", "Te", "Te", "Sb", "Sb", "Te", "Te", "Te", "Sb", "Sb", "Te", "Te", "Te", "Sb", "Sb", "Te", "Te", "Te", "Sb", "Sb", "Te", "Te", "Te", "Sb", "Sb", "Te", "Te", "Te", "Cu", "Cu", "Cu", "Cu", "Cu", "Cu", "Cu", "Cu", "Cu", "Cu", "Cu", "Cu", "Cu", "Cu", "Cu", "Cu", "Cu", "Cu", "Cu", "Cu", "Cu", "Cu", "Cu", "Cu", "Cu", "Cu", "Cu", "Cu", "Cu", "Cu", "Cu", "Cu", "Cu", "Cu", "Cu", "Cu", "Cu", "Cu", "Cu", "Cu", "Cu", "Cu", "Cu", "Cu", "Cu", "Cu", "Cu", "Cu", "Cu", "Cu", "Cu", "Cu", "Cu", "Cu", "Cu", "Cu", "Cu", "Cu", "Cu", "Cu", "Cu", "Cu", "Cu", "Cu", "Cu", "Cu", "Cu", "Cu", "Cu", "Cu", "Cu", "Cu", "Cu", "Cu", "Cu"], "positions_A": [[-20.443, 6.226, 18.376], [-20.447, 8.631, 22.295], [-18.284, 7.4, 20.258], [-20.442, 6.151, 23.9], [-20.445, 8.672, 16.456], [-22.58, 9.838, 18.229], [-22.604, 12.309, 22.216], [-20.448, 11.084, 20.133], [-22.566, 9.865, 23.977], [-22.532, 12.343, 16.596], [-16.178, 6.221, 18.29], [-16.156, 8.668, 22.275], [-14.047, 7.434, 20.282], [-16.19, 6.198, 23.91], [-16.333, 8.62, 16.216], [-18.318, 9.85, 18.238], [-18.289, 12.311, 22.221], [-16.124, 11.118, 20.099], [-18.325, 9.871, 23.977], [-18.347, 12.354, 16.604], [-11.916, 6.209, 18.284], [-11.94, 8.668, 22.272], [-9.815, 7.397, 20.265], [-11.911, 6.188, 23.907], [-11.777, 8.609, 16.208], [-14.056, 9.816, 18.116], [-14.049, 12.358, 22.189], [-11.974, 11.118, 20.112], [-14.05, 9.882, 23.974], [-14.052, 12.301, 16.455], [-10.234, 4.922, 14.112], [-7.675, 4.927, 14.158], [-5.118, 4.92, 14.112], [-2.571, 4.92, 14.147], [0.01, 4.916, 14.141], [-10.24, 2.463, 14.163], [-7.674, 2.48, 14.132], [-5.105, 2.461, 14.161], [-2.542, 2.479, 14.127], [-0.013, 2.474, 14.128], [-10.234, -0.003, 14.178], [-7.674, 0.0, 14.136], [-5.111, -0.004, 14.178], [-2.538, -0.017, 14.125], [-0.018, -0.021, 14.124], [-11.511, 6.154, 12.363], [-8.953, 6.154, 12.363], [-6.395, 6.154, 12.363], [-3.837, 6.154, 12.363], [-1.279, 6.154, 12.363], [-11.511, 3.692, 12.363], [-8.953, 3.692, 12.363], [-6.395, 3.692, 12.363], [-3.837, 3.692, 12.363], [-1.279, 3.692, 12.363], [-11.511, 1.231, 12.363], [-8.953, 1.231, 12.363], [-6.395, 1.231, 12.363], [-3.837, 1.231, 12.363], [-1.279, 1.231, 12.363], [0.0, 0.0, 10.558], [-10.232, 0.0, 10.558], [-7.674, 0.0, 10.558], [-5.116, 0.0, 10.558], [-2.558, 0.0, 10.558], [0.0, 4.923, 10.558], [-10.232, 4.923, 10.558], [-7.674, 4.923, 10.558], [-5.116, 4.923, 10.558], [-2.558, 4.923, 10.558], [0.0, 2.461, 10.558], [-10.232, 2.461, 10.558], [-7.674, 2.461, 10.558], [-5.116, 2.461, 10.558], [-2.558, 2.461, 10.558], [-1.279, 1.231, 8.745], [-11.511, 1.231, 8.745], [-8.953, 1.231, 8.745], [-6.395, 1.231, 8.745], [-3.837, 1.231, 8.745], [-1.279, 6.154, 8.745], [-11.511, 6.154, 8.745], [-8.953, 6.154, 8.745], [-6.395, 6.154, 8.745], [-3.837, 6.154, 8.745], [-1.279, 3.692, 8.745], [-11.511, 3.692, 8.745], [-8.953, 3.692, 8.745], [-6.395, 3.692, 8.745], [-3.837, 3.692, 8.745], [-2.558, 2.461, 7.0], [0.0, 2.461, 7.0], [-10.232, 2.461, 7.0], [-7.674, 2.461, 7.0], [-5.116, 2.461, 7.0], [-2.558, 0.0, 7.0], [0.0, 0.0, 7.0], [-10.232, 0.0, 7.0], [-7.674, 0.0, 7.0], [-5.116, 0.0, 7.0], [-2.558, 4.923, 7.0], [0.0, 4.923, 7.0], [-10.232, 4.923, 7.0], [-7.674, 4.923, 7.0], [-5.116, 4.923, 7.0]]}, "structure_after_dft": {"cell_A": [[0.0, 7.384, 0.0], [-12.79, 0.0, 0.0], [0.0, 0.0, 30.977]], "symbols": ["Sb", "Sb", "Te", "Te", "Te", "Sb", "Sb", "Te", "Te", "Te", "Sb", "Sb", "Te", "Te", "Te", "Sb", "Sb", "Te", "Te", "Te", "Sb", "Sb", "Te", "Te", "Te", "Sb", "Sb", "Te", "Te", "Te", "Cu", "Cu", "Cu", "Cu", "Cu", "Cu", "Cu", "Cu", "Cu", "Cu", "Cu", "Cu", "Cu", "Cu", "Cu", "Cu", "Cu", "Cu", "Cu", "Cu", "Cu", "Cu", "Cu", "Cu", "Cu", "Cu", "Cu", "Cu", "Cu", "Cu", "Cu", "Cu", "Cu", "Cu", "Cu", "Cu", "Cu", "Cu", "Cu", "Cu", "Cu", "Cu", "Cu", "Cu", "Cu", "Cu", "Cu", "Cu", "Cu", "Cu", "Cu", "Cu", "Cu", "Cu", "Cu", "Cu", "Cu", "Cu", "Cu", "Cu", "Cu", "Cu", "Cu", "Cu", "Cu", "Cu", "Cu", "Cu", "Cu", "Cu", "Cu", "Cu", "Cu", "Cu", "Cu"], "positions_A": [[-20.445, 6.226, 18.412], [-20.446, 8.624, 22.362], [-18.283, 7.413, 20.26], [-20.438, 6.186, 23.961], [-20.445, 8.702, 16.45], [-22.579, 9.893, 18.219], [-22.62, 12.334, 22.226], [-20.448, 11.094, 20.169], [-22.555, 9.89, 23.995], [-22.547, 12.373, 16.582], [-16.189, 6.217, 18.316], [-16.149, 8.666, 22.295], [-14.047, 7.429, 20.332], [-16.209, 6.174, 23.951], [-16.304, 8.627, 16.22], [-18.314, 9.897, 18.225], [-18.275, 12.335, 22.228], [-16.139, 11.112, 20.216], [-18.332, 9.895, 23.991], [-18.34, 12.377, 16.59], [-11.911, 6.215, 18.31], [-11.947, 8.668, 22.295], [-9.819, 7.411, 20.263], [-11.893, 6.17, 23.954], [-11.806, 8.625, 16.213], [-14.054, 9.837, 18.082], [-14.046, 12.376, 22.193], [-11.957, 11.112, 20.225], [-14.051, 9.856, 23.989], [-14.054, 12.308, 16.439], [-10.236, 4.915, 14.104], [-7.675, 4.926, 14.146], [-5.113, 4.915, 14.104], [-2.575, 4.918, 14.135], [0.019, 4.918, 14.132], [-10.24, 2.46, 14.141], [-7.674, 2.483, 14.117], [-5.108, 2.459, 14.142], [-2.548, 2.479, 14.107], [-0.01, 2.479, 14.108], [-10.234, -0.009, 14.14], [-7.674, -0.0, 14.128], [-5.113, -0.009, 14.141], [-2.538, -0.017, 14.112], [-0.02, -0.016, 14.113], [-11.511, 6.154, 12.349], [-8.953, 6.154, 12.349], [-6.395, 6.154, 12.349], [-3.837, 6.154, 12.349], [-1.279, 6.154, 12.349], [-11.511, 3.692, 12.349], [-8.953, 3.692, 12.349], [-6.395, 3.692, 12.349], [-3.837, 3.692, 12.349], [-1.279, 3.692, 12.349], [-11.511, 1.231, 12.349], [-8.953, 1.231, 12.349], [-6.395, 1.231, 12.349], [-3.837, 1.231, 12.349], [-1.279, 1.231, 12.349], [0.0, 0.0, 10.544], [-10.232, 0.0, 10.544], [-7.674, 0.0, 10.544], [-5.116, 0.0, 10.544], [-2.558, 0.0, 10.544], [0.0, 4.923, 10.544], [-10.232, 4.923, 10.544], [-7.674, 4.923, 10.544], [-5.116, 4.923, 10.544], [-2.558, 4.923, 10.544], [0.0, 2.461, 10.544], [-10.232, 2.461, 10.544], [-7.674, 2.461, 10.544], [-5.116, 2.461, 10.544], [-2.558, 2.461, 10.544], [-1.279, 1.231, 8.744], [-11.511, 1.231, 8.744], [-8.953, 1.231, 8.744], [-6.395, 1.231, 8.744], [-3.837, 1.231, 8.744], [-1.279, 6.154, 8.744], [-11.511, 6.154, 8.744], [-8.953, 6.154, 8.744], [-6.395, 6.154, 8.744], [-3.837, 6.154, 8.744], [-1.279, 3.692, 8.744], [-11.511, 3.692, 8.744], [-8.953, 3.692, 8.744], [-6.395, 3.692, 8.744], [-3.837, 3.692, 8.744], [-2.558, 2.461, 7.002], [0.0, 2.461, 7.002], [-10.232, 2.461, 7.002], [-7.674, 2.461, 7.002], [-5.116, 2.461, 7.002], [-2.558, 0.0, 7.002], [0.0, 0.0, 7.002], [-10.232, 0.0, 7.002], [-7.674, 0.0, 7.002], [-5.116, 0.0, 7.002], [-2.558, 4.923, 7.002], [0.0, 4.923, 7.002], [-10.232, 4.923, 7.002], [-7.674, 4.923, 7.002], [-5.116, 4.923, 7.002]]}}, {"contact_thickness": "6 planes", "contact_strains": [0.0159, -0.0224], "area_A2": 94.44, "weight": 0.5, "values": {"electron_barrier_eV": -0.279, "hole_barrier_eV": 1.013, "work_function_of_slab_underside_eV": 4.666, "vacuum_level_change_on_adding_sheet_eV": -0.363, "rigid_work_of_separation_J_per_m2": 1.23, "spacing_between_outer_planes_A": 2.294}, "largest_force_eV_per_A": 0.013, "structure_from_learned_potential": {"cell_A": [[0.0, 7.384, 0.0], [-12.79, 0.0, 0.0], [0.0, 0.0, 32.781]], "symbols": ["Sb", "Sb", "Te", "Te", "Te", "Sb", "Sb", "Te", "Te", "Te", "Sb", "Sb", "Te", "Te", "Te", "Sb", "Sb", "Te", "Te", "Te", "Sb", "Sb", "Te", "Te", "Te", "Sb", "Sb", "Te", "Te", "Te", "Cu", "Cu", "Cu", "Cu", "Cu", "Cu", "Cu", "Cu", "Cu", "Cu", "Cu", "Cu", "Cu", "Cu", "Cu", "Cu", "Cu", "Cu", "Cu", "Cu", "Cu", "Cu", "Cu", "Cu", "Cu", "Cu", "Cu", "Cu", "Cu", "Cu", "Cu", "Cu", "Cu", "Cu", "Cu", "Cu", "Cu", "Cu", "Cu", "Cu", "Cu", "Cu", "Cu", "Cu", "Cu", "Cu", "Cu", "Cu", "Cu", "Cu", "Cu", "Cu", "Cu", "Cu", "Cu", "Cu", "Cu", "Cu", "Cu", "Cu", "Cu", "Cu", "Cu", "Cu", "Cu", "Cu", "Cu", "Cu", "Cu", "Cu", "Cu", "Cu", "Cu", "Cu", "Cu", "Cu", "Cu", "Cu", "Cu", "Cu", "Cu", "Cu", "Cu", "Cu", "Cu", "Cu", "Cu", "Cu", "Cu", "Cu"], "positions_A": [[-20.444, 6.223, 20.181], [-20.447, 8.629, 24.099], [-18.285, 7.397, 22.063], [-20.443, 6.148, 25.703], [-20.445, 8.67, 18.262], [-22.581, 9.836, 20.034], [-22.605, 12.307, 24.017], [-20.448, 11.082, 21.939], [-22.566, 9.864, 25.78], [-22.533, 12.341, 18.401], [-16.179, 6.218, 20.094], [-16.157, 8.666, 24.08], [-14.048, 7.432, 22.086], [-16.191, 6.194, 25.714], [-16.333, 8.619, 18.02], [-18.318, 9.847, 20.043], [-18.29, 12.309, 24.024], [-16.125, 11.116, 21.905], [-18.326, 9.869, 25.781], [-18.347, 12.351, 18.41], [-11.917, 6.207, 20.088], [-11.941, 8.666, 24.077], [-9.815, 7.395, 22.068], [-11.911, 6.185, 25.71], [-11.778, 8.607, 18.014], [-14.058, 9.813, 19.92], [-14.05, 12.356, 23.991], [-11.974, 11.115, 21.918], [-14.05, 9.879, 25.778], [-14.053, 12.298, 18.259], [-10.234, 4.922, 15.916], [-7.675, 4.928, 15.96], [-5.118, 4.92, 15.916], [-2.57, 4.921, 15.95], [0.009, 4.916, 15.944], [-10.24, 2.463, 15.964], [-7.673, 2.481, 15.936], [-5.105, 2.46, 15.963], [-2.543, 2.48, 15.93], [-0.013, 2.473, 15.931], [-10.234, -0.003, 15.981], [-7.674, 0.001, 15.94], [-5.111, -0.005, 15.98], [-2.538, -0.016, 15.928], [-0.018, -0.021, 15.927], [-11.511, 6.154, 14.164], [-8.953, 6.154, 14.164], [-6.395, 6.154, 14.164], [-3.837, 6.154, 14.164], [-1.279, 6.154, 14.164], [-11.511, 3.692, 14.164], [-8.953, 3.692, 14.164], [-6.395, 3.692, 14.164], [-3.837, 3.692, 14.164], [-1.279, 3.692, 14.164], [-11.511, 1.231, 14.164], [-8.953, 1.231, 14.164], [-6.395, 1.231, 14.164], [-3.837, 1.231, 14.164], [-1.279, 1.231, 14.164], [0.0, 0.0, 12.362], [-10.232, 0.0, 12.362], [-7.674, 0.0, 12.362], [-5.116, 0.0, 12.362], [-2.558, 0.0, 12.362], [0.0, 4.923, 12.362], [-10.232, 4.923, 12.362], [-7.674, 4.923, 12.362], [-5.116, 4.923, 12.362], [-2.558, 4.923, 12.362], [0.0, 2.461, 12.362], [-10.232, 2.461, 12.362], [-7.674, 2.461, 12.362], [-5.116, 2.461, 12.362], [-2.558, 2.461, 12.362], [-1.279, 1.231, 10.56], [-11.511, 1.231, 10.56], [-8.953, 1.231, 10.56], [-6.395, 1.231, 10.56], [-3.837, 1.231, 10.56], [-1.279, 6.154, 10.56], [-11.511, 6.154, 10.56], [-8.953, 6.154, 10.56], [-6.395, 6.154, 10.56], [-3.837, 6.154, 10.56], [-1.279, 3.692, 10.56], [-11.511, 3.692, 10.56], [-8.953, 3.692, 10.56], [-6.395, 3.692, 10.56], [-3.837, 3.692, 10.56], [-2.558, 2.461, 8.747], [0.0, 2.461, 8.747], [-10.232, 2.461, 8.747], [-7.674, 2.461, 8.747], [-5.116, 2.461, 8.747], [-2.558, 0.0, 8.747], [0.0, 0.0, 8.747], [-10.232, 0.0, 8.747], [-7.674, 0.0, 8.747], [-5.116, 0.0, 8.747], [-2.558, 4.923, 8.747], [0.0, 4.923, 8.747], [-10.232, 4.923, 8.747], [-7.674, 4.923, 8.747], [-5.116, 4.923, 8.747], [-3.837, 3.692, 7.0], [-1.279, 3.692, 7.0], [-11.511, 3.692, 7.0], [-8.953, 3.692, 7.0], [-6.395, 3.692, 7.0], [-3.837, 1.231, 7.0], [-1.279, 1.231, 7.0], [-11.511, 1.231, 7.0], [-8.953, 1.231, 7.0], [-6.395, 1.231, 7.0], [-3.837, 6.154, 7.0], [-1.279, 6.154, 7.0], [-11.511, 6.154, 7.0], [-8.953, 6.154, 7.0], [-6.395, 6.154, 7.0]]}, "structure_after_dft": {"cell_A": [[0.0, 7.384, 0.0], [-12.79, 0.0, 0.0], [0.0, 0.0, 32.781]], "symbols": ["Sb", "Sb", "Te", "Te", "Te", "Sb", "Sb", "Te", "Te", "Te", "Sb", "Sb", "Te", "Te", "Te", "Sb", "Sb", "Te", "Te", "Te", "Sb", "Sb", "Te", "Te", "Te", "Sb", "Sb", "Te", "Te", "Te", "Cu", "Cu", "Cu", "Cu", "Cu", "Cu", "Cu", "Cu", "Cu", "Cu", "Cu", "Cu", "Cu", "Cu", "Cu", "Cu", "Cu", "Cu", "Cu", "Cu", "Cu", "Cu", "Cu", "Cu", "Cu", "Cu", "Cu", "Cu", "Cu", "Cu", "Cu", "Cu", "Cu", "Cu", "Cu", "Cu", "Cu", "Cu", "Cu", "Cu", "Cu", "Cu", "Cu", "Cu", "Cu", "Cu", "Cu", "Cu", "Cu", "Cu", "Cu", "Cu", "Cu", "Cu", "Cu", "Cu", "Cu", "Cu", "Cu", "Cu", "Cu", "Cu", "Cu", "Cu", "Cu", "Cu", "Cu", "Cu", "Cu", "Cu", "Cu", "Cu", "Cu", "Cu", "Cu", "Cu", "Cu", "Cu", "Cu", "Cu", "Cu", "Cu", "Cu", "Cu", "Cu", "Cu", "Cu", "Cu", "Cu", "Cu"], "positions_A": [[-20.446, 6.222, 20.213], [-20.446, 8.618, 24.151], [-18.283, 7.413, 22.063], [-20.442, 6.17, 25.758], [-20.446, 8.692, 18.261], [-22.579, 9.889, 20.028], [-22.617, 12.327, 24.033], [-20.448, 11.089, 21.984], [-22.557, 9.884, 25.79], [-22.547, 12.369, 18.385], [-16.189, 6.213, 20.115], [-16.15, 8.656, 24.094], [-14.048, 7.429, 22.126], [-16.204, 6.17, 25.754], [-16.296, 8.63, 18.034], [-18.316, 9.892, 20.034], [-18.278, 12.328, 24.036], [-16.139, 11.109, 22.014], [-18.332, 9.887, 25.787], [-18.341, 12.372, 18.392], [-11.911, 6.211, 20.109], [-11.948, 8.658, 24.095], [-9.821, 7.412, 22.065], [-11.899, 6.168, 25.756], [-11.812, 8.629, 18.025], [-14.054, 9.838, 19.89], [-14.048, 12.368, 23.999], [-11.96, 11.11, 22.02], [-14.051, 9.862, 25.787], [-14.054, 12.312, 18.24], [-10.237, 4.917, 15.906], [-7.675, 4.926, 15.948], [-5.113, 4.917, 15.907], [-2.577, 4.918, 15.938], [0.021, 4.918, 15.935], [-10.24, 2.461, 15.946], [-7.674, 2.48, 15.921], [-5.107, 2.461, 15.946], [-2.548, 2.478, 15.912], [-0.011, 2.478, 15.913], [-10.232, -0.009, 15.944], [-7.674, -0.0, 15.933], [-5.114, -0.009, 15.944], [-2.537, -0.016, 15.918], [-0.021, -0.016, 15.919], [-11.511, 6.154, 14.151], [-8.953, 6.154, 14.151], [-6.395, 6.154, 14.151], [-3.837, 6.154, 14.151], [-1.279, 6.154, 14.151], [-11.511, 3.692, 14.151], [-8.953, 3.692, 14.151], [-6.395, 3.692, 14.151], [-3.837, 3.692, 14.151], [-1.279, 3.692, 14.151], [-11.511, 1.231, 14.151], [-8.953, 1.231, 14.151], [-6.395, 1.231, 14.151], [-3.837, 1.231, 14.151], [-1.279, 1.231, 14.151], [0.0, 0.0, 12.348], [-10.232, 0.0, 12.348], [-7.674, 0.0, 12.348], [-5.116, 0.0, 12.348], [-2.558, 0.0, 12.348], [0.0, 4.923, 12.348], [-10.232, 4.923, 12.348], [-7.674, 4.923, 12.348], [-5.116, 4.923, 12.348], [-2.558, 4.923, 12.348], [0.0, 2.461, 12.348], [-10.232, 2.461, 12.348], [-7.674, 2.461, 12.348], [-5.116, 2.461, 12.348], [-2.558, 2.461, 12.348], [-1.279, 1.231, 10.552], [-11.511, 1.231, 10.552], [-8.953, 1.231, 10.552], [-6.395, 1.231, 10.552], [-3.837, 1.231, 10.552], [-1.279, 6.154, 10.552], [-11.511, 6.154, 10.552], [-8.953, 6.154, 10.552], [-6.395, 6.154, 10.552], [-3.837, 6.154, 10.552], [-1.279, 3.692, 10.552], [-11.511, 3.692, 10.552], [-8.953, 3.692, 10.552], [-6.395, 3.692, 10.552], [-3.837, 3.692, 10.552], [-2.558, 2.461, 8.752], [0.0, 2.461, 8.752], [-10.232, 2.461, 8.752], [-7.674, 2.461, 8.752], [-5.116, 2.461, 8.752], [-2.558, 0.0, 8.752], [0.0, 0.0, 8.752], [-10.232, 0.0, 8.752], [-7.674, 0.0, 8.752], [-5.116, 0.0, 8.752], [-2.558, 4.923, 8.752], [0.0, 4.923, 8.752], [-10.232, 4.923, 8.752], [-7.674, 4.923, 8.752], [-5.116, 4.923, 8.752], [-3.837, 3.692, 7.006], [-1.279, 3.692, 7.006], [-11.511, 3.692, 7.006], [-8.953, 3.692, 7.006], [-6.395, 3.692, 7.006], [-3.837, 1.231, 7.006], [-1.279, 1.231, 7.006], [-11.511, 1.231, 7.006], [-8.953, 1.231, 7.006], [-6.395, 1.231, 7.006], [-3.837, 6.154, 7.006], [-1.279, 6.154, 7.006], [-11.511, 6.154, 7.006], [-8.953, 6.154, 7.006], [-6.395, 6.154, 7.006]]}}], "notes_on_the_results": {"notes": ["in the slab's own method the sheet's conduction edge lies at −0.05 eV from the Fermi level, so with 0.1 eV of smearing electrons enter that band and hold the Fermi level there; the electron barrier uses HSE06's edge with its spin–orbit shift, which lies at −0.23 eV from that one", "a negative electron barrier means that there is none, and its size is overstated, by up to 0.23 eV, since in the slab's own method, which has no spin–orbit coupling, that band begins to fill so much later", "the sheet is chemically bound, by over 1 J/m², so mixed states may lie in its gap, and the barriers only say where the free sheet's edges would lie"]}, "run_times": ["starting structure from the learned potential PET-MAD, 2 runs (105 to 120 atoms): 54 to 56 s each on 16 vCPUs (Intel Xeon).", "r²SCAN+rVV10 relaxation in our DFT code, 2 runs (105 to 120 atoms): 454 to 563 s each on 60 vCPUs (AMD EPYC).", "r²SCAN+rVV10 single point in our DFT code, 2 runs (105 to 120 atoms): 151 to 225 s each on 60 vCPUs (AMD EPYC).", "r²SCAN+rVV10 single points on the whole and its two parts in our DFT code, 2 runs (105 to 120 atoms): 165 to 194 s each on 60 vCPUs (AMD EPYC)."]}